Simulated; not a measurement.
{"formula": "Ca2Cu4AgGe3", "space_group": "P-4m2", "property": "optical response and colour of a metal", "method": {"name": "r²SCAN", "program": "dft", "known_error": "In our tests on 21 metals, its reflectance near 633 nm missed the measured one by 4 percentage points in the median, but by 19 to 28 in copper, TiN and AuAl₂, and in an earlier test by 38 in VN."}, "notes": ["The spectrum is that of independent particles, without local fields or spin–orbit coupling. The free electrons' damping isn't calculated, but taken as 0.1 eV. The transitions between bands are smeared by 0.1 eV, and their lifetimes, which would smooth peaks and dips, are left out.", "A reflectance is a flat surface's at normal incidence, and the colour is that of its mirror reflection in daylight. They and ε are means over polarisations. The film is free-standing and has that mean ε, and the sunlight is AM1.5G. The sphere is far smaller than the wavelength, and a value for a range is a mean over photon energy.", "r²SCAN puts the filled d bands of Cu too high, so any transitions from them begin too low, in a true metal by some tenths of an eV.", "The lowest plasmon is taken as the first energy at which ε₁ rises through zero with an ε₂ under 2, or under 5 if that zero is sharp. The strongest peak of energy loss can lie far higher. Over 8 eV ε₁ often grazes zero, so the plasmon can be many eV wide, and another zero could have counted. Its energy hasn't been tested against measurement."], "values": {"unscreened_plasma_energy_of_free_electrons_eV": 4.95, "least_unscreened_plasma_energy_over_polarisations_eV": 3.85, "polarisation_of_plasmon_and_onset": "across c", "lowest_plasmon_eV": 13.47, "interband_onset_eV": null, "reflectance_percent": {"450 nm": 48, "550 nm": 56, "633 nm": 66, "650 nm": 66}, "permittivity_at_633_nm": {"ε1": -9.6, "ε2": 11}, "interband_ε2": {"0.5 eV": 75, "0.75 eV": 43, "1 eV": 25, "1.25 eV": 21, "1.5 eV": 19, "2 eV": 10, "3 eV": 8.6, "5 eV": 6.3}, "plasmonic_quality_−ε1/ε2_at_633_nm": 0.84, "colour_CIELAB": {"L*": 80, "a*": 4, "b*": 10, "C*": 11}, "sunlight_absorbed_by_an_opaque_piece_percent": 36, "daylight_through_a_10_nm_film_percent": 42, "width_of_hyperbolic_range_eV": 0.0, "absorption_of_a_small_sphere_in_water_um2_per_um3": {"400 to 700 nm": 26, "700 to 1350 nm": 5.9}, "mean_interband_ε2_from_800_to_2500_nm": 32}, "structure": {"cell": {"a": 4.169, "c": 10.124}, "sites": [["Ca", "2g", 0, 0.5, 0.2415], ["Cu", "1a", 0, 0, 0], ["Cu", "1b", 0.5, 0.5, 0], ["Cu", "2g", 0, 0.5, 0.639], ["Ag", "1c", 0.5, 0.5, 0.5], ["Ge", "1d", 0, 0, 0.5], ["Ge", "2g", 0, 0.5, 0.8718]], "relaxed_in": "r²SCAN", "starting_structure": "a calculated one from the Alexandria database"}, "ground_state": {"method": "r²SCAN", "program": "dft", "energy_above_hull_meV_per_atom": 52, "magnetic_order": "none"}, "notes_on_the_results": {"notes": ["The free electrons' plasma energy is 4.95 eV (5.4 across c and 3.8 along c). The plasmon is given for light polarised across c, where the crystal conducts best. That polarisation's ε₁ first rises through zero at 2.35 eV, but with an ε₂ of 9.3 that is too damped to count as a plasmon. The lowest zero that is sharp, or has little loss, is the plasmon at 13.47 eV.", "Up to 8 eV, the mean ε₂ of the transitions between bands has a local peak of 11 at 2.8 eV. For light polarised across c, the ε₂ of the transitions between bands is already over 1 at 0.3 eV, the lowest energy that is looked at, so no onset is given. A clear window, in which it stays under 1 just above the plasmon, is looked for only where the plasmon lies under 5 eV.", "At 633 nm, by axis, ε is −6.3 + 13i across c and −16 + 9.2i along c. Depending on the polarisation, it reflects 59% across c and 80% along c, a contrast of 21 points.", "Between 0.5 and 5 eV, a small sphere of it in water absorbs with its most prominent peak at 2.74 eV, where its cross-section for each volume is 38 μm² per μm³ and ε is −2.8 + 3.7i for the polarisation that absorbs most. By 5 eV that cross-section has risen further, to 77. The sphere's plasmon needs ε₁ near −3.5 and a small ε₂.", "From 2.94 eV to 4.24 eV, ε₁ is negative for one polarisation and positive for another, and that is the widest of several such stretches. But to count as hyperbolic it has to be larger in size than ε₂ in both, and no such range is 0.05 eV wide. Within that stretch it comes nearest at 3.05 eV, where ε is −2.6 + 10i across c and 1.3 + 5.1i along c."]}, "run_times": {"this_property": ["r²SCAN single point with independent-particle optics (10 atoms, 384 k-points, 192-point k-mesh for the optics, 144 bands, k·p interpolation between the k-points): 2.1 min on 4 vCPUs (AMD EPYC)."]}}